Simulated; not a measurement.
{"formula": "La2MgNbO6", "space_group": "P2_1/c", "property": "band gap and magnetic moments under pressure", "method": {"name": "r²SCAN, from cells of slightly less and more volume with the shape and atoms relaxed, at 0 K", "program": "dft", "known_error": "In our tests of r²SCAN on nine mostly stiff crystals without moments, the gap's dE/d ln V was on average 1.0 eV from the measured one and its dE/dP 7 meV per GPa, though a soft crystal's error per GPa can be many times that, and those tests say nothing of a magnet's slopes."}, "notes": ["The remaining notes are on the crystal's structure and ground state.", "r²SCAN can choose the wrong magnetic order, or give one to a crystal that really has none."], "caution": "Some of these results are doubtful; see the notes after them.", "values": {"gap_slope_with_pressure_meV_per_GPa": null, "gap_slope_with_log_volume_eV": null, "least_direct_gap_slope_with_log_volume_eV": 0.19, "log_moment_slope_with_log_volume": 0.11, "hydrostatic_bulk_modulus_GPa": 154}, "structure": {"cell": {"a": 5.682, "b": 5.663, "c": 9.807, "beta": 125.52}, "sites": [["La", "4e", 0.2433, 0.0525, 0.7513], ["Mg", "2a", 0, 0, 0], ["Nb", "2d", 0.5, 0, 0.5], ["O", "4e", 0.1639, 0.1981, 0.4587], ["O", "4e", 0.2418, 0.7093, 0.4478], ["O", "4e", 0.3405, 0.0119, 0.2517]], "relaxed_in": "r²SCAN", "starting_structure": "a calculated one from the Materials Project"}, "ground_state": {"method": "r²SCAN", "program": "dft", "energy_above_hull_meV_per_atom": 32, "band_gap_eV": 0.64, "magnetic_order": "ferromagnetic", "kind_of_order_is_decided_in_this_method": false}, "notes_on_the_results": {"notes": ["With 2% less and more volume (steps of 0.02 in ln V), and the shape and atoms relaxed, in the same magnetic order, the pressure changes by +3.21 and −2.94 GPa, which is a bulk modulus of 154 GPa. Each 1% of volume changes a by 0.24%, b by 0.46% and c by 0.28%, and the angles too.", "The r²SCAN gap changes by 0 meV when squeezed and by −12 meV when stretched. Those make no single slope, as the bottom of the conduction bands moves to another k-point when squeezed. The squeezed side alone gives a dE/d ln V of 0.01 eV and the stretched side −0.59, and neither counts as a result.", "The least direct gap changes by −3 meV when squeezed and by +5 meV when stretched, so its dE/d ln V is 0.19 eV and its dE/dP is −1.2 meV per GPa.", "The integral of the spin density's size, which is 0.11 μB per atom, changes by −0.21% when squeezed and by +0.21% when stretched, so d ln m/d ln V is 0.11. The net moment doesn't change.", "A slope of under 1 eV in the volume is within the method's error, so even its sign is unsure.", "The remaining notes are on the crystal's structure and ground state.", "The magnetic order is undecided, since the lowest states are too close to rank with confidence.", "The gap depends on the order: in r²SCAN and on the same k-points, another state, with opposed spins and no net moment, has a gap that is 0.09 eV wider.", "Without a U, the gap in r²SCAN of a compound with moments on an open d shell can be several times too narrow."]}, "run_times": {"this_property": ["r²SCAN relaxation in a fixed cell, 9 runs (20 atoms, 150 k-points, spin-polarised): from 34 s (3 steps) to 62 s (5 steps) on 16 vCPUs, summing to 6.8 min.", "r²SCAN single point with band energies, 3 runs (20 atoms, 150 k-points, spin-polarised): from 25 s to 36 s (both of those: bands at 60 k-points) on 16 vCPUs (AMD EPYC), summing to 89 s.", "Together these used 2.2 vCPU-hours."]}}